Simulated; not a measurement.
{"formula": "Pt3In2As", "space_group": "Cmcm", "property": "plasma frequency and Fermi velocity", "method": {"name": "r²SCAN", "program": "The DFT code and BoltzTraP2 26.3.1", "known_error": "In our tests on 28 metals, its plasma frequencies missed the measured ones by 13% in the median and were mostly too high, most of all in the magnets Fe and FeSn, at 1.7 and 2.6 times the measured."}, "notes": ["BoltzTraP2 interpolated the bands from 8112 irreducible k-points. The sums over the Fermi surface are at 300 K, without spin–orbit coupling. The plasma frequency is Drude's, unscreened. All electrons are taken to have one mean free path λ, which isn't calculated. Correlations that make electrons heavier are left out."], "structure": {"cell": {"a": 12.185, "b": 6.863, "c": 5.491}, "sites": [["Pt", "4a", 0, 0, 0], ["Pt", "8e", 0.3555, 0, 0], ["In", "8g", 0.1792, 0.1555, 0.25], ["As", "4c", 0, 0.6885, 0.25]], "relaxed_in": "r²SCAN", "starting_structure": "a calculated one from the Alexandria database"}, "values": {"plasma_frequency_eV": 4.9, "rms_fermi_velocity_1e5_m_per_s": 7.14, "resistivity_times_mean_free_path_1e-16_ohm_m2": 15.8, "lowest_plasma_frequency_eV": 4.61, "highest_plasma_frequency_eV": 5.04, "resistivity_times_mean_free_path_along_best_axis_1e-16_ohm_m2": 14.7, "resistivity_times_mean_free_path_along_worst_axis_1e-16_ohm_m2": 17.5}, "ground_state": {"method": "r²SCAN", "program": "dft", "energy_above_hull_meV_per_atom": 44, "magnetic_order": "none"}, "notes_on_the_results": {"notes": ["The plasma frequency is 5.04 eV along b, 5.03 along a and 4.61 along c, with a root mean square of 4.90. On their own k-mesh, these sums have 0.34 states per eV and atom at the Fermi level.", "The resistivity times λ is 14.7 × 10⁻¹⁶ Ω m² along b, 15.4 along a and 17.5 along c, with a harmonic mean of 15.8."]}, "run_times": {"this_property": ["r²SCAN single point with band energies, 19 runs (12 atoms, 192 k-points): from 7 s (bands at 68 k-points) to 37 s (bands at 1,159 k-points) on 16 vCPUs, summing to 8.1 min.", "BoltzTraP2, band interpolation and Boltzmann transport, 5 runs (12 atoms, 6 bands): from 6 s (161 irreducible k-points) to 45 s (2,808 irreducible k-points) on 4 vCPUs (AMD EPYC), summing to 74 s.", "BoltzTraP2, band interpolation and Boltzmann transport (12 atoms, 6 bands, 8,112 irreducible k-points): 4.2 min on 32 vCPUs (AMD EPYC).", "Together these used 4.5 vCPU-hours."]}}